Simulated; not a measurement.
{"material": "amorphous Hf₈₀La₂₀ oxide", "family": "amorphous high-κ oxides", "design": {"base": "Hf", "second": "La", "second_percent": 20, "third": null, "third_percent": 0, "fourth": null, "fourth_percent": 0, "nitrogen": 0}, "nominal_atomic_percent": {"Hf": 27.59, "La": 6.9, "O": 65.52}, "method": "One cell of this glass, which learned potentials quenched from the melt and DFT then relaxed. One cell's values scatter about the glass's. Springs kept the hot anions from pairing. So fast a quench leaves more disorder than a real glass has, and the composition may really crystallise or unmix. VASP then calculated the cells in r²SCAN+rVV10 at one k-point, without spin. A cell counts as relaxed if no force is over 0.15 eV/Å. A learned potential proposes how the ions follow a strain or a field, and directions in which it slides are pinned. That can leave one cell's modulus a fifth too high. The moduli are Voigt's averages, an upper bound. Neighbours are counted within 1.32 times the cation's usual distance to its three nearest anions, and their means are over the cations. The mean bond length averages each kind of bond's median. The formation energy is from the elements' crystals and molecules, whose runs had their own cutoff and k-meshes, with no correction. The electrons' responses are plain r²SCAN's. The spectrum is of independent electrons on a finer mesh, with the empty bands raised by HSE06's shift. Tauc's line is fitted where α is 30,000 to 200,000 per cm, and no gap is given where it ends well below the cells' lowest transitions. The index is at 633 nm, from ε∞ in a finite field, with that spectrum's dispersion.", "check_against_measurements": {"summary": "Against measurements on dense films and bulk glasses of oxides and oxynitrides, this method's mean error, and its root-mean-square error in a change, were: density 1% low and 5% (45 cases); Young's modulus 18% low and 21% (29 cases); index 1% high and 3% (34 cases); dielectric constant κ 3% low and 37% (76 cases); Tauc gap 13% low and 23% (31 cases, and 1 with no value). Over amorphous materials of all sorts, they were 1% high and 2% for 50 bond lengths, and 1% high and 13% for 53 coordination numbers. No formation energy or thermal conductivity was compared.", "properties": {"density": {"bar": "met", "least_change_taken_as_resolved": "12%"}, "Young's modulus": {"bar": "missed, with an error in a change of 21% (23% among films), against a bar of 11% and 64% for predicting no change", "least_change_taken_as_resolved": "26%"}, "refractive index": {"bar": "missed, with an error in a change of 4.1% among films, against a bar of 3.5% and 19% for predicting no change", "least_change_taken_as_resolved": "7%"}, "dielectric constant κ": {"bar": "missed, with an error in a change of 37% (45% among films), against a bar of 15% and 90% for predicting no change", "least_change_taken_as_resolved": "57%"}, "Tauc gap": {"bar": "missed, with an error in a change of 23%, against a bar of 9% and 39% for predicting no change", "least_change_taken_as_resolved": "26%"}, "mean bond length": {"bar": "missed, with an error in a change of 2.7% among films, against a bar of 2% and 22% for predicting no change", "least_change_taken_as_resolved": "4%"}, "mean coordination number": {"bar": "missed, with an error in a change of 13% (15% among films), against a bar of 10% and 69% for predicting no change", "least_change_taken_as_resolved": "17%"}}}, "atoms_in_the_cell": {"Hf": 28, "La": 8, "O": 68}, "density_g_per_cm3": 8.482, "youngs_modulus_gpa": 121.239, "mean_coordination": 6.528, "mean_bond_length_angstrom": 2.213, "formation_energy_ev_per_atom": -3.747, "bulk_modulus_gpa": 121.512, "shear_modulus_gpa": 45.452, "failures": [], "structure_from_the_learned_potential": {"cubic_cell_side_angstrom": 11.262, "positions_angstrom": {"Hf": [[4.92, 8.901, 7.077], [2.001, 9.73, 2.496], [9.294, 9.383, 3.136], [10.915, 7.116, 5.498], [8.657, 7.941, 8.271], [0.169, 0.575, 3.826], [2.83, 6.321, 7.506], [5.271, 3.419, 3.055], [1.164, 1.377, 6.963], [6.352, 1.255, 5.294], [3.199, 0.913, 1.0], [8.63, 3.051, 2.635], [10.594, 1.795, 9.502], [9.281, 10.7, 6.035], [1.207, 9.231, 7.49], [6.313, 0.212, 1.677], [0.39, 2.694, 1.154], [4.215, 0.646, 8.355], [9.987, 4.575, 7.522], [4.2, 3.562, 6.229], [7.472, 10.627, 9.256], [6.21, 9.002, 4.159], [7.514, 2.446, 8.128], [0.456, 6.954, 9.544], [5.625, 5.656, 9.123], [7.583, 8.527, 0.525], [5.774, 6.072, 1.421], [3.415, 0.01, 4.874]], "La": [[7.523, 5.598, 5.081], [0.952, 4.039, 4.312], [10.499, 6.251, 2.021], [8.377, 4.747, 10.681], [3.546, 6.816, 4.037], [10.98, 9.857, 11.024], [3.753, 8.931, 10.795], [2.815, 3.575, 10.006]], "O": [[6.609, 3.827, 9.29], [4.296, 9.332, 4.792], [0.28, 7.349, 0.166], [10.04, 5.869, 9.131], [10.526, 2.365, 3.18], [9.71, 7.583, 3.892], [2.027, 10.336, 0.552], [8.994, 4.863, 3.531], [7.758, 1.526, 1.65], [6.15, 0.885, 8.842], [3.402, 1.246, 10.102], [4.927, 1.85, 1.815], [1.309, 1.104, 2.177], [10.861, 0.688, 5.894], [5.006, 11.173, 6.395], [6.653, 9.039, 8.176], [1.806, 8.61, 9.328], [4.51, 7.234, 8.374], [3.059, 2.233, 7.473], [2.913, 8.225, 6.683], [11.21, 10.011, 2.521], [4.392, 2.059, 4.683], [5.913, 7.229, 3.164], [2.023, 5.695, 9.223], [5.269, 4.642, 4.879], [7.818, 6.497, 0.928], [9.477, 11.21, 3.957], [4.248, 4.7, 7.948], [8.712, 0.96, 9.145], [7.404, 6.514, 9.111], [1.005, 6.589, 4.091], [9.673, 3.743, 1.015], [4.712, 10.815, 0.564], [7.308, 9.525, 2.363], [5.993, 7.699, 5.803], [7.186, 10.562, 11.249], [10.915, 9.14, 6.078], [6.735, 4.268, 1.92], [1.629, 10.376, 4.418], [10.743, 0.975, 0.048], [9.227, 3.322, 9.048], [9.482, 8.626, 1.288], [2.748, 5.071, 5.861], [2.963, 8.071, 2.222], [8.852, 9.956, 7.789], [8.036, 9.397, 4.969], [0.386, 0.303, 8.579], [5.666, 7.874, 0.391], [7.959, 0.973, 6.443], [9.134, 6.73, 6.668], [4.215, 9.994, 8.752], [4.915, 5.382, 10.907], [10.682, 8.533, 8.761], [1.725, 1.723, 4.973], [10.856, 5.038, 5.788], [7.03, 2.718, 4.057], [0.117, 2.979, 7.657], [8.568, 8.89, 10.1], [0.86, 7.018, 7.245], [5.847, 2.583, 6.847], [6.06, 11.161, 3.798], [0.736, 4.464, 2.141], [4.26, 5.084, 2.462], [8.246, 3.981, 6.79], [0.508, 3.221, 10.408], [3.466, 11.1, 2.846], [2.384, 10.928, 6.904], [2.477, 2.821, 0.813]]}}, "structure_relaxed_by_dft": {"cubic_cell_side_angstrom": 11.211, "positions_angstrom": {"Hf": [[4.883, 8.868, 7.05], [1.996, 9.651, 2.488], [9.234, 9.343, 3.131], [10.855, 7.098, 5.475], [8.608, 7.914, 8.238], [0.178, 0.56, 3.797], [2.804, 6.295, 7.464], [5.264, 3.385, 3.029], [1.165, 1.39, 6.927], [6.336, 1.249, 5.278], [3.181, 0.894, 0.98], [8.608, 3.016, 2.626], [10.552, 1.799, 9.446], [9.248, 10.662, 6.012], [1.192, 9.22, 7.463], [6.268, 0.19, 1.668], [0.402, 2.685, 1.137], [4.183, 0.644, 8.304], [9.909, 4.584, 7.489], [4.163, 3.546, 6.183], [7.433, 10.583, 9.217], [6.179, 8.953, 4.151], [7.469, 2.433, 8.095], [0.45, 6.925, 9.501], [5.587, 5.646, 9.084], [7.546, 8.485, 0.521], [5.745, 6.032, 1.421], [3.421, 0.024, 4.829]], "La": [[7.487, 5.584, 5.036], [0.918, 4.018, 4.296], [10.426, 6.229, 2.012], [8.302, 4.7, 10.649], [3.54, 6.765, 4.037], [10.915, 9.823, 10.973], [3.72, 8.844, 10.747], [2.847, 3.577, 9.98]], "O": [[6.553, 3.805, 9.26], [4.278, 9.274, 4.779], [0.299, 7.343, 0.175], [9.979, 5.859, 9.115], [10.496, 2.346, 3.157], [9.606, 7.532, 3.891], [2.01, 10.262, 0.553], [8.986, 4.822, 3.503], [7.717, 1.502, 1.646], [6.119, 0.881, 8.8], [3.384, 1.238, 10.057], [4.902, 1.826, 1.796], [1.314, 1.08, 2.153], [10.829, 0.694, 5.85], [5.002, 11.119, 6.367], [6.635, 8.982, 8.136], [1.809, 8.567, 9.269], [4.466, 7.221, 8.359], [3.036, 2.255, 7.46], [2.889, 8.181, 6.629], [11.158, 9.939, 2.534], [4.385, 2.05, 4.639], [5.9, 7.18, 3.154], [2.019, 5.671, 9.19], [5.242, 4.634, 4.849], [7.794, 6.459, 0.94], [9.424, 11.177, 3.935], [4.247, 4.706, 7.87], [8.678, 0.956, 9.119], [7.359, 6.49, 9.085], [0.99, 6.602, 4.067], [9.642, 3.716, 0.998], [4.687, 10.735, 0.543], [7.252, 9.472, 2.361], [5.966, 7.641, 5.79], [7.161, 10.508, 11.209], [10.856, 9.119, 6.035], [6.725, 4.228, 1.887], [1.64, 10.326, 4.403], [10.689, 0.985, 0.047], [9.181, 3.313, 8.996], [9.434, 8.592, 1.287], [2.708, 5.038, 5.813], [2.988, 8.009, 2.184], [8.808, 9.926, 7.757], [7.991, 9.372, 4.964], [0.388, 0.284, 8.528], [5.64, 7.813, 0.371], [7.942, 0.992, 6.427], [9.09, 6.68, 6.656], [4.208, 9.948, 8.72], [4.865, 5.344, 10.862], [10.642, 8.515, 8.714], [1.755, 1.718, 4.944], [10.787, 5.026, 5.753], [7.018, 2.717, 4.049], [0.1, 2.976, 7.603], [8.545, 8.855, 10.057], [0.839, 6.988, 7.22], [5.801, 2.561, 6.82], [6.006, 11.107, 3.793], [0.743, 4.456, 2.123], [4.241, 5.039, 2.449], [8.172, 3.977, 6.755], [0.528, 3.211, 10.348], [3.461, 11.02, 2.816], [2.411, 10.903, 6.882], [2.486, 2.816, 0.827]]}}, "run_times": ["melt and quench on the learned potential PET-MAD-S 1.6 (with VASP's single points, to correct its pressure), 6 runs (96 to 104 atoms): 5,005 to 9,698 s each on 4 vCPUs (AMD EPYC).", "r²SCAN+rVV10 relaxation in VASP, 6 runs (96 to 104 atoms): 592 to 2,139 s each on 16 vCPUs (AMD EPYC).", "r²SCAN response to a field in VASP, 4 runs (96 to 104 atoms): 1,315 to 3,222 s each on 16 vCPUs (AMD EPYC, Intel Xeon).", "r²SCAN+rVV10 force constants in VASP, 4 runs (96 to 104 atoms): 790 to 1,289 s each on 16 vCPUs (AMD EPYC, Intel Xeon).", "r²SCAN+rVV10 elastic constants in VASP, 6 runs (96 to 104 atoms): 1,539 to 2,116 s each on 16 vCPUs (AMD EPYC, Intel Xeon).", "HSE06 levels in VASP, 4 runs (96 to 104 atoms): 233 to 362 s each on 16 vCPUs (AMD EPYC, Intel Xeon).", "r²SCAN optical spectrum in VASP, 4 runs (96 to 104 atoms): 646 to 1,084 s each on 16 vCPUs (AMD EPYC, Intel Xeon)."]}